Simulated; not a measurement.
{"material": "amorphous SiO₂/largely crystalline HfO₂ with an oxide layer of 75% Ti and 25% Hg", "family": "dipole layers between amorphous silica and largely crystalline hafnia", "design": {"dopant": "Ti", "codopant": "Hg", "share": 25}, "added_cations_1e14_per_cm2": {"Hg": 1.81, "Ti": 5.44}, "method": "Learned potentials made this structure. NEP89 quenched the two films, and PET-MAD relaxed them, and then, with every mass set to 25 u, melted the middle of the stack at 5000 K, held it at 3200 K for 4.5 ps, cooled it to 1400 K in 9 ps and then to 100 K, and relaxed it. r²SCAN at 500 eV (PAW, Γ point, dipole correction) then relaxed it for up to 12 steps, towards 0.12 eV/Å. Atoms tagged 0 stayed where the potentials put them, and those tagged 2 moved as one body. The undoped stacks' and crystalline oxides' values were calculated beforehand in the DFT code, with the same PAW files. A threshold shift is the vacuum step of a blank, which is the same stack with a layer of HfO₂, less this stack's.", "check_against_measurements": "This method missed its check: for six elements, differences between mean shifts were 0.32 V off, where 0.25 was allowed and predicting no change gives 0.44. That supports a large change's direction, and not its size. The other quantities are unchecked. No measured shift was compared for Hg. Measured with Ti alone, in other stacks: about +0.25 V for 1 nm of its oxide (Maeng et al., Applied Physics Letters 96, 082905, 2010).", "limits": "There is no silicon channel, gate metal or fixed charge, and the layer was put at the interface by hand. The potentials have no explicit long-range electrostatics. PET-MAD's energies favour large dipoles more than r²SCAN's do, so it probably exaggerates differences between layers. The slab's free faces can set its gap. The melt's height is fixed by an assumed volume for each oxide, which the added thickness mostly repeats.", "note": "This is one small glass. Its step scatters from glass to glass by 0.6 to 1.2 V, depending on the layer, so only the mean of many is a prediction. A state's shares are as the DFT code divides it among the atoms, and another division would give other shares.", "zero_of_the_shifts": "The blank only adds HfO₂ to HfO₂, which should shift nothing, yet its vacuum step lies 0.26 ± 0.05 V from that of the stack with no layer, for an unknown cause. So the zero of these shifts is unsure by about that much, and those from the blank were mostly more negative than the measured ones.", "threshold_shift_of_all_cells_V": {"mean": -0.39, "standard_error": 0.068, "cells": 112, "mean_from_the_stack_with_no_layer": -0.12}, "r2SCAN": {"vacuum_step_hafnia_less_silica_eV": -1.616, "slab_gap_eV": 2.979, "highest_filled_state_shares": {"Si": 0.03, "O": 0.89, "Hf": 0.0, "Hg": 0.07, "Ti": 0.01}, "lowest_empty_state_shares": {"Si": 0.01, "O": 0.23, "Hf": 0.03, "Hg": 0.01, "Ti": 0.72}, "threshold_shift_V": 0.349, "largest_force_left_eV_per_angstrom": 0.151, "dopants": {"Hg": {"effective_coordination_number": 2.48, "oxygen_bond_angstrom": 2.072, "share_of_its_oxygens_on_Si": 0.67, "share_of_its_oxygens_on_Hf": 0.17}, "Ti": {"effective_coordination_number": 4.48, "oxygen_bond_angstrom": 1.868, "share_of_its_oxygens_on_Si": 0.46, "share_of_its_oxygens_on_Hf": 0.46}}, "Si_O_Si_bridges": 38, "oxygens_on_one_Si": 20, "O_O_bonds": 0}, "structure_from_the_learned_potentials": {"cell_angstrom": [10.5, 10.5, 29.0], "elements": "Si O Si O O O O O O Si O O Si O O O Si O O O Si O O O Si O O O O O Si O Si Si Si Si Si Si O O O O O Si Si O O O Si O O Si O Si Si O O Si O Si O O O O Si O O O O O Si O O O O Hf O O O O Hf O O Hf O Hf Hf O O O O O Hf O Hf O Hf O Hf Hf Hf O Hf O Hf O Hf O Hf O O Hf O O Hf O Hf O O O O O O Hf Hf Hf Hf O O O O Hf O O O O O O O O O Hf O O O O Hg Ti O O Ti O Hg Ti Ti O Ti O O Ti O O O O O O", "tags": "1101011001111011100000001111101011110001110010010010100110011011100100011222211212221212111121121112121222112221121122111211122112222222111122121111111111111111111111", "positions_angstrom": [[0.755, 3.289, 13.052], [2.566, 1.834, 18.102], [9.562, 9.841, 6.656], [0.34, 6.35, 10.914], [8.583, 8.67, 6.048], [2.848, 5.49, 9.942], [1.534, 8.897, 15.528], [3.155, 3.699, 8.212], [9.185, 4.072, 5.952], [5.581, 4.122, 11.714], [3.365, 7.176, 12.82], [1.514, 8.656, 10.243], [8.041, 8.096, 9.763], [2.905, 9.26, 7.944], [5.137, 5.447, 15.027], [5.826, 3.338, 10.273], [2.957, 9.078, 9.611], [1.441, 1.63, 7.647], [7.373, 2.01, 6.131], [2.531, 6.176, 7.661], [7.741, 3.559, 6.583], [5.068, 5.57, 7.941], [2.299, 7.861, 5.721], [6.284, 1.317, 8.403], [9.81, 0.332, 16.634], [1.268, 3.155, 9.938], [9.62, 8.088, 9.423], [6.924, 4.886, 12.305], [9.462, 0.656, 11.874], [8.574, 0.166, 7.673], [8.652, 9.746, 12.025], [7.752, 3.458, 8.238], [4.397, 7.028, 11.578], [6.924, 2.564, 9.338], [7.171, 6.499, 12.244], [8.833, 2.151, 11.814], [7.122, 0.737, 7.146], [2.515, 6.272, 6.044], [0.587, 4.054, 7.667], [8.694, 0.383, 15.538], [7.848, 2.335, 13.081], [4.022, 7.937, 10.255], [2.121, 0.061, 5.743], [1.067, 1.28, 6.078], [8.358, 6.809, 15.179], [4.037, 5.784, 5.567], [10.129, 0.573, 5.744], [3.36, 0.032, 10.183], [3.575, 5.255, 8.496], [0.416, 9.106, 7.168], [7.982, 6.94, 13.583], [7.108, 8.424, 6.747], [7.768, 5.403, 15.725], [5.492, 5.781, 6.381], [1.964, 9.177, 6.618], [7.735, 9.408, 10.687], [7.764, 6.813, 10.756], [1.657, 3.068, 8.383], [7.347, 8.009, 8.307], [1.672, 4.407, 15.383], [1.767, 4.396, 12.384], [6.373, 9.893, 6.588], [5.825, 7.462, 12.309], [4.909, 3.144, 12.822], [0.137, 7.934, 10.677], [0.985, 2.749, 5.369], [1.237, 5.369, 5.496], [8.086, 2.189, 10.393], [6.233, 7.219, 6.115], [6.572, 4.59, 6.055], [0.334, 4.105, 6.066], [7.684, 9.938, 13.322], [5.763, 1.077, 14.564], [2.486, 8.206, 21.81], [0.723, 3.273, 23.626], [4.234, 7.093, 22.097], [5.98, 5.686, 21.611], [0.956, 9.563, 19.628], [4.31, 1.587, 19.96], [7.739, 0.466, 23.562], [6.111, 0.107, 19.49], [4.23, 3.277, 23.624], [0.729, 0.464, 23.568], [4.228, 1.842, 22.099], [9.398, 6.912, 18.0], [0.734, 7.09, 22.104], [9.49, 5.504, 19.459], [7.726, 3.276, 23.622], [0.921, 4.324, 19.486], [0.66, 6.745, 20.041], [2.394, 7.073, 17.885], [7.673, 4.284, 19.772], [9.477, 4.426, 23.199], [6.066, 9.251, 17.917], [5.961, 5.493, 19.498], [2.473, 0.43, 21.614], [2.587, 0.241, 19.492], [0.739, 1.045, 16.32], [7.747, 2.801, 18.348], [2.476, 4.425, 23.199], [2.372, 5.777, 19.497], [5.978, 2.957, 21.804], [0.563, 7.622, 16.791], [4.227, 5.717, 23.565], [0.724, 1.839, 22.097], [4.241, 8.525, 23.625], [9.729, 10.436, 19.607], [3.018, 9.838, 17.591], [5.98, 4.427, 23.193], [7.734, 8.526, 23.623], [5.985, 8.21, 21.802], [4.289, 8.205, 18.1], [0.674, 1.589, 19.916], [9.478, 5.686, 21.618], [4.365, 2.736, 18.159], [10.039, 9.395, 17.35], [9.488, 9.678, 23.195], [9.488, 8.207, 21.81], [4.032, 4.412, 19.214], [6.044, 1.545, 18.092], [7.65, 6.816, 19.862], [0.739, 8.522, 23.631], [9.432, 3.908, 18.025], [3.682, 6.706, 14.713], [0.659, 2.806, 18.193], [7.73, 1.842, 22.093], [5.987, 9.675, 23.194], [9.398, 1.292, 17.958], [7.978, 9.415, 19.367], [5.982, 0.433, 21.611], [7.726, 5.718, 23.571], [7.734, 7.093, 22.098], [4.231, 0.466, 23.567], [2.476, 2.954, 21.814], [9.483, 0.432, 21.607], [2.471, 5.681, 21.616], [4.275, 9.527, 19.699], [7.765, 1.508, 19.971], [4.216, 6.872, 19.902], [6.169, 4.165, 17.84], [0.728, 5.714, 23.576], [2.486, 9.675, 23.199], [4.738, 2.997, 16.127], [9.477, 2.96, 21.805], [4.72, 5.448, 11.312], [5.949, 6.814, 17.97], [6.088, 9.111, 14.602], [7.478, 1.454, 14.608], [9.97, 3.305, 12.021], [7.429, 2.798, 15.967], [6.319, 4.358, 15.969], [0.371, 3.879, 14.531], [2.301, 0.925, 11.588], [7.536, 7.937, 18.098], [2.26, 10.448, 16.007], [4.421, 8.205, 15.789], [4.197, 2.399, 14.457], [1.383, 1.817, 13.1], [9.892, 8.644, 11.964], [1.366, 4.866, 10.728], [1.928, 6.04, 15.407], [3.25, 0.848, 14.827], [7.665, 7.954, 16.152], [2.91, 3.736, 14.599], [9.948, 6.94, 15.345], [1.612, 4.019, 16.929]]}, "structure_after_r2SCAN": {"cell_angstrom": [10.5, 10.5, 29.0], "elements": "Si O Si O O O O O O Si O O Si O O O Si O O O Si O O O Si O O O O O Si O Si Si Si Si Si Si O O O O O Si Si O O O Si O O Si O Si Si O O Si O Si O O O O Si O O O O O Si O O O O Hf O O O O Hf O O Hf O Hf Hf O O O O O Hf O Hf O Hf O Hf Hf Hf O Hf O Hf O Hf O Hf O O Hf O O Hf O Hf O O O O O O Hf Hf Hf Hf O O O O Hf O O O O O O O O O Hf O O O O Hg Ti O O Ti O Hg Ti Ti O Ti O O Ti O O O O O O", "tags": "1101011001111011100000001111101011110001110010010010100110011011100100011222211212221212111121121112121222112221121122111211122112222222111122121111111111111111111111", "positions_angstrom": [[0.895, 3.109, 13.06], [3.03, 1.699, 17.802], [9.562, 9.841, 6.656], [0.376, 6.236, 10.968], [8.583, 8.67, 6.048], [2.878, 5.472, 9.962], [2.237, 8.364, 15.082], [3.155, 3.699, 8.212], [9.185, 4.072, 5.952], [5.732, 4.072, 11.632], [3.509, 7.178, 12.644], [1.672, 8.459, 10.196], [8.172, 8.016, 9.678], [2.905, 9.26, 7.944], [5.266, 5.446, 14.922], [5.888, 3.276, 10.22], [3.077, 8.973, 9.565], [1.441, 1.63, 7.647], [7.373, 2.01, 6.131], [2.531, 6.176, 7.661], [7.741, 3.559, 6.583], [5.068, 5.57, 7.941], [2.299, 7.861, 5.721], [6.284, 1.317, 8.403], [10.442, 0.124, 16.21], [1.292, 3.122, 9.942], [9.752, 7.97, 9.349], [7.074, 4.825, 12.207], [9.623, 0.62, 11.683], [8.574, 0.166, 7.673], [8.858, 9.699, 11.896], [7.752, 3.458, 8.238], [4.552, 6.959, 11.429], [6.985, 2.522, 9.31], [7.329, 6.427, 12.063], [8.99, 2.111, 11.696], [7.122, 0.737, 7.146], [2.515, 6.272, 6.044], [0.587, 4.054, 7.667], [9.26, 0.342, 15.201], [7.972, 2.259, 12.935], [4.199, 7.829, 10.08], [2.121, 0.061, 5.743], [1.067, 1.28, 6.078], [8.713, 6.691, 14.848], [4.037, 5.784, 5.567], [10.129, 0.573, 5.744], [3.496, -0.122, 10.226], [3.575, 5.255, 8.496], [0.416, 9.106, 7.168], [8.23, 6.931, 13.304], [7.108, 8.424, 6.747], [8.04, 5.3, 15.328], [5.492, 5.781, 6.381], [1.964, 9.177, 6.618], [7.894, 9.313, 10.621], [7.885, 6.681, 10.569], [1.657, 3.068, 8.383], [7.347, 8.009, 8.307], [2.063, 4.137, 15.251], [1.932, 4.216, 12.421], [6.373, 9.893, 6.588], [5.989, 7.385, 12.138], [5.174, 3.04, 12.744], [0.267, 7.809, 10.613], [0.985, 2.749, 5.369], [1.237, 5.369, 5.496], [8.208, 2.182, 10.303], [6.233, 7.219, 6.115], [6.572, 4.59, 6.055], [0.334, 4.105, 6.066], [7.933, 9.893, 13.209], [6.155, 0.949, 14.553], [3.006, 8.051, 21.445], [1.243, 3.117, 23.26], [4.755, 6.937, 21.731], [6.5, 5.531, 21.246], [1.425, 9.432, 19.219], [4.83, 1.421, 19.609], [8.259, 0.31, 23.197], [6.606, -0.012, 19.129], [4.751, 3.121, 23.258], [1.249, 0.308, 23.202], [4.748, 1.686, 21.733], [9.91, 6.659, 17.618], [1.255, 6.934, 21.738], [9.985, 5.326, 19.124], [8.246, 3.12, 23.256], [1.359, 4.156, 19.303], [1.191, 6.606, 19.65], [2.95, 6.877, 17.466], [8.151, 4.149, 19.368], [9.997, 4.27, 22.833], [6.55, 9.114, 17.603], [6.442, 5.36, 19.144], [2.993, 0.274, 21.248], [3.068, 0.081, 19.128], [1.411, 0.639, 15.784], [8.226, 2.694, 17.906], [2.997, 4.269, 22.833], [2.867, 5.599, 19.103], [6.498, 2.802, 21.438], [0.964, 7.307, 16.378], [4.747, 5.561, 23.199], [1.245, 1.684, 21.731], [4.761, 8.369, 23.26], [10.209, 10.323, 19.251], [3.493, 9.695, 17.24], [6.5, 4.271, 22.827], [8.254, 8.37, 23.258], [6.505, 8.054, 21.436], [4.766, 8.067, 17.786], [1.19, 1.435, 19.622], [9.998, 5.53, 21.252], [4.832, 2.601, 17.858], [10.604, 9.129, 16.813], [10.008, 9.522, 22.829], [10.008, 8.052, 21.444], [4.53, 4.248, 18.956], [6.518, 1.415, 17.744], [8.16, 6.683, 19.508], [1.259, 8.367, 23.265], [9.956, 3.74, 17.691], [3.816, 6.799, 14.543], [1.174, 2.684, 17.991], [8.25, 1.686, 21.727], [6.508, 9.519, 22.828], [10.09, 1.098, 17.548], [8.512, 9.271, 18.969], [6.502, 0.277, 21.246], [8.246, 5.562, 23.205], [8.254, 6.937, 21.732], [4.751, 0.31, 23.201], [2.996, 2.798, 21.448], [10.003, 0.277, 21.241], [2.991, 5.526, 21.25], [4.758, 9.386, 19.362], [8.327, 1.354, 19.553], [4.692, 6.722, 19.545], [6.58, 4.048, 17.506], [1.249, 5.559, 23.21], [3.006, 9.52, 22.833], [5.144, 2.894, 15.844], [9.997, 2.804, 21.44], [4.828, 5.359, 11.248], [6.43, 6.68, 17.625], [6.414, 9.006, 14.354], [7.869, 1.353, 14.484], [10.11, 3.258, 12.027], [7.865, 2.723, 15.755], [6.549, 4.319, 15.639], [0.632, 3.631, 14.599], [2.363, 0.733, 11.585], [8.005, 7.802, 17.766], [2.857, 10.013, 15.531], [4.856, 8.224, 15.525], [4.576, 2.107, 14.236], [1.361, 1.584, 13.051], [10.089, 8.615, 11.869], [1.446, 4.779, 10.802], [2.211, 5.753, 15.094], [3.721, 0.435, 14.269], [8.147, 7.84, 15.88], [3.123, 3.21, 14.494], [10.31, 6.757, 14.911], [2.207, 3.994, 16.852]]}, "run_times": ["melt and quench of 2 cells with the learned potential PET-MAD, 64 runs (166 atoms): 3,304 to 5,383 s each on 4 vCPUs (AMD EPYC, Intel Xeon).", "r²SCAN relaxation, 123 runs (166 atoms): 114 to 1,283 s each on 16 vCPUs (AMD EPYC, Intel Xeon).", "HSE06 single point, 4 runs (166 atoms): 434 to 530 s each on 16 vCPUs (AMD EPYC)."]}